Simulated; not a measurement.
{"molecule": "WCl2", "what": "How tungsten dichloride ionises, takes up an electron and breaks into ions, in the gas", "formula": "Cl2W", "about": "Each species is calculated as one molecule in vacuum, in its lowest form found. Molecules are chosen to fill series, and some have never been made.", "series": ["The ions of MCl2, in the gas", "The ions of WClX, in the gas", "The ions of WX2, in the gas", "The ions of WOₙCl2, in the gas", "The ions of WHₙCl2, in the gas", "The ions of WH₂₋ₙClₙ, in the gas", "The ions of WFₙCl2, in the gas", "The ions of WF₂₋ₙClₙ, in the gas", "The ions of WClₙ, in the gas", "The ions of WCl2Brₙ, in the gas", "The ions of WCl₂₋ₙBrₙ, in the gas", "The ions of WCl₂₋ₙ(NH2)ₙ, in the gas", "The ions of WCl₂₋ₙ(OH)ₙ, in the gas", "Ions by the loss of Cl from MCl2, in the gas", "Ions by the loss of Cl from WClX, in the gas", "Ions by the loss of X from WClX, in the gas", "Ions by the loss of X from WX2, in the gas", "Ions by the loss of Cl from WOₙCl2, in the gas", "Ions by the loss of Cl from WHₙCl2, in the gas", "Ions by the loss of Cl from WFₙCl2, in the gas", "Ions by the loss of Cl from WClₙ, in the gas", "Ions by the loss of Cl from WCl2Brₙ, in the gas"], "method": {"program": "PySCF 2.15.1, with density fitting. Our own code converges most of its orbitals, by direct minimisation, moves the atoms, and does some of its sums in a faster order.", "structures": "Relaxed in ωB97X-D3(BJ) and def2-TZVP (def2-SVP on C and H past 12 atoms), with core potentials beyond Kr, and with diffuse s and p functions for an anion. Differences of its forces gave the harmonic vibrations. Hirshfeld's charges and spins rest on spherical, spin-restricted Hartree–Fock atoms in their ground configurations, with fractional fillings.", "search": "A neutral's shapes, conformers and spins were searched with the learned potential OrbMol-v2, and then with DFT. Each ion was relaxed in its likely spins, first in def2-SVP, from the neutral's structure, from forms that the potential proposed and, with up to 8 atoms, from stretched and bent ones. It's the lowest form that any start reached, even if its bonds changed. Other isomers weren't searched for, and may lie lower.", "energies": "Differences of single points on those structures, with all electrons and scalar relativity (X2C), in x2c-TZVPPall with diffuse s, p and d functions (on H, x2c-TZVPall with a diffuse s). Each electronic state is the lowest found in ωB97X-D3(BJ), and the other methods start from it. Open shells are unrestricted, and so is a singlet where that was found to lower it. The main method is ωB97M-V, whose VV10 term is added after convergence, and B2GP-PLYP is a double hybrid. Each species has the spin that is lowest in ωB97M-V, unless all three other functionals put another lower. PBE0, and r²SCAN more so, tend to spread a hole or an extra electron too widely, which makes such ions too stable. An anion counts only if it holds its electron, in ωB97M-V and at its own structure, since the energy of one that doesn't depends on the basis.", "CCSD(T)": "On BHandHLYP's determinant of the same state, in x2c-QZVPPall with diffuse s to f functions (on H, x2c-TZVPPall with diffuse s and p). The empty orbitals are cut to the natural ones with fillings over about 10⁻⁴, and MP2 adds the rest. The valence is correlated, with the outer core of groups 1 to 12 and the filled d shell of groups 13 and 14. It isn't extrapolated to a complete basis.", "shared_terms": "Every method's value includes the same spin–orbit shift, from two-component X2C with Boettger's screening, in a split-valence basis, with 30% exact and 70% non-collinear Slater exchange, whose spin part is scaled where a transition metal's spin would otherwise change. In tests that scaling itself lowered a state by up to 0.14 eV (2% of an ionisation energy), and which states had it isn't recorded. The shift can also miss much of a degenerate level's lowering, which matters most in small radicals of heavy metals. Adiabatic values and thresholds are for 0 K, with the same unscaled zero-point energies. Vertical ones have none. An affinity is positive where the anion lies below the neutral.", "neutrals_whose_search_was_refined_in_PBE0-D3(BJ)_in_dft": ["WCl2", "WCl"]}, "checks_against_measurements": ["On 24 measured vertical ionisation energies of transition metals' compounds (d⁰ and d¹⁰ halides and oxides, metallocenes and two carbonyls), ωB97M-V is off by a mean of 0.22 eV (2.3%), which passes the limit of 5% that was set beforehand, as do its trends. It had no case like this one, so this counts as unchecked.", "On 23 measured adiabatic ionisation energies of transition metals' compounds (small oxides, carbonyls, Cp compounds and three monofluorides), ωB97M-V is off by a mean of 0.22 eV (2.9%), which passes the limit of 5% that was set beforehand, as do its trends. It had no case like this one, so this counts as unchecked.", "On 36 measured adiabatic electron affinities of transition metals' compounds (mostly oxides and carbonyls, with only two halides), ωB97M-V is off by a mean of 0.20 eV (9.8%), which passes the limit of 12% that was set beforehand, as do its trends. It had no case like this one, so this counts as unchecked.", "On 14 measured vertical detachment energies (two thirds of them of metal halides' closed-shell anions), ωB97M-V is off by a mean of 0.13 eV (2.7%), but that is too few to judge. It gave no value for 1 more. Its mean signed error is -2.0%, and its largest is 0.22 eV. Its differences between related molecules are 17% off, and 5 of the 5 that are clearly not zero have the right sign. The other methods' mean errors are PBE0-D3(BJ) 11.1% on 14, r²SCAN-D4 15.0% on 14, B2GP-PLYP-D3(BJ) 5.4% on 14, CCSD(T) 1.2% on 14.", "On 16 measured thresholds of dissociative ionisation (of halomethanes, three hydrides and three carbonyls), ωB97M-V is off by a mean of 0.25 eV (2.1%), which passes the limit of 3% that was set beforehand, as do its trends. It had no case like this one, so this counts as unchecked.", "Vertical affinities and the other thresholds have no check of their own."], "check_of_the_search": "120 of these molecules, of up to 25 atoms, were drawn at random and calculated again from other starts, with twice the search. Of 63 main-group ones, 59 kept their ionisation energies and adiabatic affinity within 0.05 eV (about 0.5% of an ionisation energy), and in 1 a value changed by over 0.2 eV or only one search found the ion. Of 57 with a transition metal, 54 kept their ionisation energies and adiabatic affinity within 0.05 eV (about 0.5% of an ionisation energy), and in none a value changed by over 0.2 eV or only one search found the ion.", "check_in_a_second_code": "Psi4 1.11 repeated ωB97M-V's single points for 56 small molecules drawn at random, from its own first guess and with no search for the electronic state. Of 99 adiabatic ionisation energies and affinities, 88 agree within 0.02 eV (about 0.2% of an ionisation energy, or 1% of an affinity), and 9 differ by over 0.1 eV. In 8 of those Psi4's total energies are the higher, as they would be if it stopped in a higher state. The median difference is 0.3 meV. ", "doubts": ["Some of these results are doubtful; see the notes after them."], "ionisation": {"vertical_ionisation_energy": {"eV": {"ωB97M-V": 8.3, "PBE0-D3(BJ)": 8.29, "r²SCAN-D4": 8.16, "B2GP-PLYP-D3(BJ)": 8.17, "CCSD(T)": 8.21}, "agreement": "They agree on its sign, and span 0.14 eV (2% of ωB97M-V's).", "of_which_eV": {"spin–orbit": -0.01}}, "adiabatic_ionisation_energy": {"eV": {"ωB97M-V": 8.04, "PBE0-D3(BJ)": 8.02, "r²SCAN-D4": 7.92, "B2GP-PLYP-D3(BJ)": 7.91, "CCSD(T)": 7.98}, "agreement": "They agree on its sign, and span 0.13 eV (2% of ωB97M-V's).", "of_which_eV": {"zero-point": 0.01, "spin–orbit": -0.01}}, "the_ion's_relaxation_from_the_neutral's_structure_in_ωB97M-V_eV": -0.27, "the_orbital_that_is_emptied_in_ωB97M-V": {"percent_on": {"W 5d": 70, "Cl 3p": 27}, "rms_radius_Å": 1.6, "without_that_electron_it_is_a": "quartet"}}, "attachment": {"vertical_electron_affinity": {"eV": {"ωB97M-V": 1.89, "PBE0-D3(BJ)": 1.59, "r²SCAN-D4": 1.47, "B2GP-PLYP-D3(BJ)": 1.78, "CCSD(T)": 1.82}, "agreement": "They agree on its sign, and span 0.42 eV (22% of ωB97M-V's).", "of_which_eV": {"spin–orbit": 0.2}}, "adiabatic_electron_affinity": {"eV": {"ωB97M-V": 2.15, "PBE0-D3(BJ)": 1.78, "r²SCAN-D4": 1.65, "B2GP-PLYP-D3(BJ)": 2.03, "CCSD(T)": 2.07}, "agreement": "They agree on its sign, and span 0.50 eV (23% of ωB97M-V's).", "of_which_eV": {"zero-point": 0.0, "spin–orbit": 0.23}}, "anion's_vertical_detachment_energy": {"eV": {"ωB97M-V": 2.2, "PBE0-D3(BJ)": 1.83, "r²SCAN-D4": 1.7, "B2GP-PLYP-D3(BJ)": 2.07, "CCSD(T)": 2.07}, "agreement": "They agree on its sign, and span 0.50 eV (23% of ωB97M-V's).", "of_which_eV": {"spin–orbit": 0.17}}, "the_ion's_relaxation_from_the_neutral's_structure_in_ωB97M-V_eV": -0.22, "the_extra_electron's_orbital_in_the_relaxed_anion_in_ωB97M-V": {"percent_on": {"W 6s": 58, "W 5d": 39}, "rms_radius_Å": 1.9, "without_that_electron_it_is_a": "quintet"}}, "breaking": {"a_threshold_is": "The least energy that an electron has to bring, for two parts at rest in their lowest forms. An ion can appear later than that, since no barrier or rate of breaking is calculated, and attachment happens only at the molecule's resonances, which aren't calculated either. A negative threshold means that the step gives out energy. To break a bond into neutrals or an ion pair, an electron usually has to excite the molecule first, which can take several eV more than the energy given. Only the breaks that are listed were calculated, and another, such as one within a ligand or the loss of H2 or HX, may need less.", "breaks": [{"parts": [{"species": "WCl", "name": "tungsten monochloride", "spins": {"WCl": "sextet", "WCl⁺": "quintet", "WCl⁻": "quintet"}, "in_ωB97M-V_eV": {"adiabatic ionisation energy": 7.91, "adiabatic electron affinity": 1.68}}, {"species": "Cl", "name": "chlorine atom", "spins": {"Cl": "doublet", "Cl⁺": "triplet", "Cl⁻": "singlet"}, "in_ωB97M-V_eV": {"adiabatic ionisation energy": 12.99, "adiabatic electron affinity": 3.59}}], "thresholds": [{"bond dissociation energy at 0 K": "WCl2 → WCl + Cl", "eV": {"ωB97M-V": 4.56, "PBE0-D3(BJ)": 4.49, "r²SCAN-D4": 4.55, "B2GP-PLYP-D3(BJ)": 4.59, "CCSD(T)": 4.48}, "agreement": "They agree on its sign, and span 0.11 eV (2% of ωB97M-V's).", "of_which_eV": {"zero-point": -0.03, "spin–orbit": 0.0}}, {"dissociative ionisation": "e⁻ + WCl2 → WCl⁺ + Cl + 2 e⁻", "eV": {"ωB97M-V": 12.46, "PBE0-D3(BJ)": 12.47, "r²SCAN-D4": 12.54, "B2GP-PLYP-D3(BJ)": 12.43, "CCSD(T)": 12.39}, "agreement": "They agree on its sign, and span 0.15 eV (1% of ωB97M-V's).", "of_which_eV": {"zero-point": -0.02, "spin–orbit": -0.11}, "dissociation_energy_of_WCl2⁺_into_these_in_ωB97M-V_eV": 4.43}, {"dissociative ionisation": "e⁻ + WCl2 → WCl + Cl⁺ + 2 e⁻", "eV": {"ωB97M-V": 17.54, "PBE0-D3(BJ)": 17.47, "r²SCAN-D4": 17.58, "B2GP-PLYP-D3(BJ)": 17.48, "CCSD(T)": 17.38}, "agreement": "They agree on its sign, and span 0.20 eV (1% of ωB97M-V's).", "of_which_eV": {"zero-point": -0.03, "spin–orbit": 0.03}, "dissociation_energy_of_WCl2⁺_into_these_in_ωB97M-V_eV": 9.5}, {"dissociative attachment": "e⁻ + WCl2 → WCl⁻ + Cl", "eV": {"ωB97M-V": 2.87, "PBE0-D3(BJ)": 3.14, "r²SCAN-D4": 3.27, "B2GP-PLYP-D3(BJ)": 3.04, "CCSD(T)": 2.81}, "agreement": "They agree on its sign, and span 0.46 eV (16% of ωB97M-V's).", "of_which_eV": {"zero-point": -0.03, "spin–orbit": -0.25}, "dissociation_energy_of_WCl2⁻_into_these_in_ωB97M-V_eV": 5.02}, {"dissociative attachment": "e⁻ + WCl2 → WCl + Cl⁻", "eV": {"ωB97M-V": 0.97, "PBE0-D3(BJ)": 0.97, "r²SCAN-D4": 0.98, "B2GP-PLYP-D3(BJ)": 1.08, "CCSD(T)": 0.96}, "agreement": "They agree on its sign, and span 0.12 eV (12% of ωB97M-V's).", "of_which_eV": {"zero-point": -0.03, "spin–orbit": 0.04}, "dissociation_energy_of_WCl2⁻_into_these_in_ωB97M-V_eV": 3.12}, {"ion pair": "e⁻ + WCl2 → WCl⁺ + Cl⁻ + e⁻", "eV": {"ωB97M-V": 8.88, "PBE0-D3(BJ)": 8.95, "r²SCAN-D4": 8.96, "B2GP-PLYP-D3(BJ)": 8.93, "CCSD(T)": 8.87}, "agreement": "They agree on its sign, and span 0.09 eV (1% of ωB97M-V's).", "of_which_eV": {"zero-point": -0.02, "spin–orbit": -0.07}}]}], "notes": ["In ωB97M-V the lowest dissociative ionisation here is e⁻ + WCl2 → WCl⁺ + Cl + 2 e⁻, at 12.46 eV. It's the lowest in the other methods too.", "In ωB97M-V the lowest dissociative attachment here is e⁻ + WCl2 → WCl + Cl⁻, at 0.97 eV. It's the lowest in the other methods too."]}, "structures": [{"species": "WCl2", "spin": "quintet", "⟨S²⟩_in_ωB97M-V": 6.01, "spins_relaxed": ["singlet", "triplet", "quintet"], "electronic_energies_of_other_low_spins_over_this_one_eV": {"triplet": {"ωB97M-V": 0.04, "PBE0-D3(BJ)": 0.47, "r²SCAN-D4": 0.61, "B2GP-PLYP-D3(BJ)": 0.14}, "singlet": {"ωB97M-V": 0.38, "PBE0-D3(BJ)": 0.71, "r²SCAN-D4": 0.49, "B2GP-PLYP-D3(BJ)": 0.42, "note": "This is a mixture of spins (⟨S²⟩ is 1.00 in ωB97M-V), so the pure singlet's gap may differ much."}}, "in_ωB97X-D3(BJ)": {"parts": [{"part": "W", "count": 1, "Hirshfeld_charge_e": 0.38, "Hirshfeld_spin": 3.74}, {"part": "Cl", "count": 2, "distances_Å": {"W–Cl": 2.27}, "Hirshfeld_charge_e": -0.19, "Hirshfeld_spin": 0.13}], "angles_degrees": {"Cl–W–Cl": [140]}, "zero_point_energy_eV": 0.053, "harmonic_wavenumbers_cm⁻¹": "64 393 403", "atoms_Å": "W 0.000 0.000 0.000; Cl 2.251 0.248 0.149; Cl -1.759 0.736 -1.231"}}, {"species": "WCl2⁺", "spin": "quartet", "⟨S²⟩_in_ωB97M-V": 3.77, "spins_relaxed": ["doublet", "quartet", "sextet"], "starts_relaxed": {"by the learned potential": 54, "by DFT": 15}, "in_ωB97X-D3(BJ)": {"parts": [{"part": "W", "count": 1, "Hirshfeld_charge_e": 0.82, "Hirshfeld_spin": 2.94}, {"part": "Cl", "count": 2, "distances_Å": {"W–Cl": 2.171}, "Hirshfeld_charge_e": 0.09, "Hirshfeld_spin": 0.03}], "angles_degrees": {"Cl–W–Cl": [145]}, "zero_point_energy_eV": 0.064, "harmonic_wavenumbers_cm⁻¹": "71 471 488", "atoms_Å": "W 0.000 0.000 0.000; Cl 2.168 -0.038 0.122; Cl -1.713 0.444 -1.258"}}, {"species": "WCl2⁻", "spin": "quartet", "⟨S²⟩_in_ωB97M-V": 3.77, "spins_relaxed": ["doublet", "quartet", "sextet"], "electronic_energies_of_other_low_spins_over_this_one_eV": {"sextet": {"ωB97M-V": 0.12, "PBE0-D3(BJ)": -0.32, "r²SCAN-D4": -0.41, "B2GP-PLYP-D3(BJ)": 0.02}}, "starts_relaxed": {"by the learned potential": 54, "by DFT": 21}, "in_ωB97X-D3(BJ)": {"parts": [{"part": "W", "count": 1, "Hirshfeld_charge_e": -0.28, "Hirshfeld_spin": 2.83}, {"part": "Cl", "count": 2, "distances_Å": {"W–Cl": 2.328}, "Hirshfeld_charge_e": -0.36, "Hirshfeld_spin": 0.09}], "angles_degrees": {"Cl–W–Cl": [180]}, "zero_point_energy_eV": 0.049, "harmonic_wavenumbers_cm⁻¹": "44 72 332 337", "atoms_Å": "W 0.000 0.000 0.000; Cl 0.757 -2.134 0.541; Cl -0.761 2.134 -0.538"}}], "notes_on_the_results": {"doubts": ["The triplet of WCl2 lies too close to its quintet to be sure of its spin.", "The methods disagree on the spin of WCl2⁻: the sextet is lower in PBE0-D3(BJ) and r²SCAN-D4, by up to 0.41 eV. The relaxed WCl2⁻ is taken as the quartet in every method."]}, "run_times": ["ωB97X-D3(BJ) relaxations of a neutral species, with its vibrations, and its single points in four functionals and with spin–orbit coupling, and its ions at that structure, its Hartree–Fock orbitals and its dipole in small fields, in PySCF, 3 runs (1 to 3 atoms): 20 to 1,065 s each on 4 vCPUs (AMD EPYC).", "CCSD(T) in a quadruple-zeta basis, in PySCF, 9 runs (2 to 3 atoms): 101 to 472 s each on 8 vCPUs (AMD EPYC, Intel Xeon).", "search over the ions' shapes, conformers and spins, with the learned potential OrbMol-v2 (3 atoms): 32 s on 4 vCPUs (AMD EPYC).", "ωB97X-D3(BJ) relaxations of a cation, with its vibrations, and its single points in four functionals and with spin–orbit coupling, in PySCF, 3 runs (1 to 3 atoms): 14 to 361 s each on 4 vCPUs (AMD EPYC).", "ωB97X-D3(BJ) relaxations of an anion, with its vibrations, and its single points in four functionals and with spin–orbit coupling, in PySCF, 3 runs (1 to 3 atoms): 13 to 820 s each on 4 vCPUs (AMD EPYC).", "CCSD(T) in a quadruple-zeta basis, in PySCF, 3 runs (1 atoms): 6 to 10 s each on 4 vCPUs (AMD EPYC)."]}